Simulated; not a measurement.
{"formula": "AgNi2AuO4", "space_group": "P-6m2", "property": "plasma frequency and Fermi velocity", "method": {"name": "r²SCAN+U (U = 2.4 eV on Ni)", "program": "The DFT code and BoltzTraP2 26.3.1", "known_error": "In our tests on 28 metals, its plasma frequencies missed the measured ones by 13% in the median and were mostly too high, most of all in the magnets Fe and FeSn, at 1.7 and 2.6 times the measured."}, "notes": ["BoltzTraP2 interpolated the bands from 208 irreducible k-points. The sums over the Fermi surface are at 300 K, without spin–orbit coupling. The plasma frequency is Drude's, unscreened. All electrons are taken to have one mean free path λ, which isn't calculated. Correlations that make electrons heavier are left out.", "These figures depend on the U, and this method can leave a real Mott insulator metallic.", "These are the figures of the magnetic order that is given, and can change much with that order.", "The remaining notes are on the crystal's structure and ground state.", "r²SCAN+U can choose the wrong magnetic order, or give one to a crystal that really has none."], "caution": "The crystal's structure or ground state is in some doubt; see the notes after the results.", "values": {"plasma_frequency_eV": 3.33, "rms_fermi_velocity_1e5_m_per_s": 3.36, "resistivity_times_mean_free_path_1e-16_ohm_m2": 16.1, "lowest_plasma_frequency_eV": 2.4, "highest_plasma_frequency_eV": 3.71, "resistivity_times_mean_free_path_along_best_axis_1e-16_ohm_m2": 13.2, "resistivity_times_mean_free_path_along_worst_axis_1e-16_ohm_m2": 28.7, "spin_polarisation_of_current_percent": 80}, "structure": {"cell": {"a": 2.965, "c": 12.115}, "sites": [["Ag", "1a", 0, 0, 0], ["Ni", "2h", "1/3", "2/3", 0.2509], ["Au", "1f", "2/3", "1/3", 0.5], ["O", "2g", 0, 0, 0.1694], ["O", "2i", "2/3", "1/3", 0.3343]], "relaxed_in": "r²SCAN+U (U = 2.4 eV on Ni)", "starting_structure": "a calculated one from the Open Quantum Materials Database"}, "ground_state": {"method": "r²SCAN+U", "program": "dft", "energy_above_hull_meV_per_atom": 6, "magnetic_order": "ferromagnetic"}, "notes_on_the_results": {"notes": ["The plasma frequency is 3.71 eV in the ab plane and 2.40 along c, with a root mean square of 3.33.", "The resistivity times λ is 13.2 × 10⁻¹⁶ Ω m² in the ab plane and 28.7 along c, with a harmonic mean of 16.1.", "The mean plasma frequency is 3.16 eV for the majority spin and 1.05 eV for the minority spin, which add in squares. In these sums the two spins have 0.36 and 0.07 states per eV and atom, with root-mean-square velocities of 3.49 and 2.60 × 10⁵ m/s. With one relaxation time, the current's spin polarisation is 80%, in favour of the majority spin.", "The remaining notes are on the crystal's structure and ground state.", "The crystal comes out as a metal with its U, which suits insulators: a U favours moments, and an order of charges or orbitals that would open a gap can be missed."]}, "run_times": {"this_property": ["r²SCAN+U single point with band energies, 3 runs (8 atoms, 1,156 k-points, spin-polarised): from 25 s (bands at 90 k-points) to 43 s (bands at 320 k-points) on 16 vCPUs (Intel Xeon), summing to 98 s.", "BoltzTraP2, band interpolation and Boltzmann transport, 2 runs (8 atoms, 6 bands): 6 s (90 irreducible k-points) and 7 s (208 irreducible k-points) on 4 vCPUs (AMD EPYC).", "Together these used 27 vCPU-minutes."]}}